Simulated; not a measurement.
{"formula": "HgCdS2", "space_group": "Pmn2_1", "property": "electric field gradients and quadrupole couplings", "method": {"name": "r²SCAN+rVV10", "program": "dft", "known_error": "These runs use's own PAW data, which differ from the ground state's."}, "notes": ["The gradients are for atoms at rest. Vzz is the tensor's principal value of largest size. A coupling is the size of eQVzz/h, for the isotope's tabulated quadrupole moment Q (Stone, IAEA, INDC(NDS)-0833, 2021). A site's number counts its element's sites in the structure's order.", "Spin–orbit coupling is left out, which can move the gradients at and beside Hg. In our tests it moved some heavy elements' by next to nothing, and Bi's in Bi₂Se₃ by over half.", "We haven't compared a gradient at Hg with measurement, so the known error doesn't cover it.", "The remaining notes are on the crystal's structure and ground state.", "Without spin–orbit coupling, a narrow gap in r²SCAN+rVV10 of a compound of Sb, Te, Hg or Tl can be too wide as well as too narrow."], "caution": "Some of these results are doubtful; see the notes after them.", "values": {"sites": {"Hg": {"Vzz_1e21_V_per_m2": 1.16, "asymmetry": 0.46, "Vzz_axis": "along c (towards a neighbouring S)", "isotope": "201Hg", "quadrupole_coupling_size_MHz": 10.9, "highest_NQR_line_MHz": 5.62}, "Cd": {"Vzz_1e21_V_per_m2": 0.41, "asymmetry": 0.91}, "S1": {"Vzz_1e21_V_per_m2": -2.71, "asymmetry": 0.02, "isotope": "33S", "quadrupole_coupling_size_MHz": 4.54, "highest_NQR_line_MHz": 2.27}, "S2": {"Vzz_1e21_V_per_m2": 2.51, "asymmetry": 0.03, "isotope": "33S", "quadrupole_coupling_size_MHz": 4.21, "highest_NQR_line_MHz": 2.11}}}, "structure": {"cell": {"a": 4.162, "b": 7.181, "c": 6.779}, "sites": [["Hg", "2a", 0, 0.0849, 0], ["Cd", "2a", 0, 0.4175, 0.4984], ["S", "2a", 0, 0.0847, 0.6223], ["S", "2a", 0, 0.4205, 0.1244]], "relaxed_in": "r²SCAN+rVV10", "starting_structure": "a calculated one from the Alexandria database"}, "ground_state": {"method": "r²SCAN+rVV10", "program": "dft", "energy_above_hull_meV_per_atom": 25, "magnetic_order": "none"}, "notes_on_the_results": {"notes": ["Where the asymmetry is near 1, Vzz's sign and axis say little."]}, "run_times": {"this_property": ["r²SCAN+rVV10 single point with electric field gradients (8 atoms, 180 k-points): 28 s on 4 vCPUs (Intel Xeon)."]}}